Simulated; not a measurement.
{"material": "amorphous SiO₂/largely crystalline HfO₂ with an oxide layer of 75% Nd and 25% Sr", "family": "dipole layers between amorphous silica and largely crystalline hafnia", "design": {"dopant": "Nd", "codopant": "Sr", "share": 25}, "added_cations_1e14_per_cm2": {"Nd": 5.44, "Sr": 1.81}, "method": "Learned potentials made this structure. NEP89 quenched the two films, and PET-MAD relaxed them, and then, with every mass set to 25 u, melted the middle of the stack at 5000 K, held it at 3200 K for 4.5 ps, cooled it to 1400 K in 9 ps and then to 100 K, and relaxed it. r²SCAN in our DFT code at 500 eV (PAW, Γ point, dipole correction) then relaxed it for up to 12 steps, towards 0.12 eV/Å. Atoms tagged 0 stayed where the potentials put them, and those tagged 2 moved as one body. The undoped stacks' and crystalline oxides' values were calculated beforehand in our DFT code, with the same PAW files. A threshold shift is the vacuum step of a blank, which is the same stack with a layer of HfO₂, less this stack's. The learned potential is poor for open 4f shells, so it melted La in place of Nd, and only the DFT relaxation tells the two apart. There Nd is trivalent, with its 4f electrons held in the core, so their levels are left out of the gap.", "check_against_measurements": "This method missed its check: for six elements, differences between mean shifts were 0.32 V off, where 0.25 was allowed and predicting no change gives 0.44. That supports a large change's direction, and not its size. The other quantities are unchecked. No measured shift was compared for Nd. Measured with Sr alone, in other stacks: the most negative of five caps of unknown dose (Kirsch et al., Applied Physics Letters, 2008), whose shifts were 0.25 to 0.6 V in size (Sivasubramani et al., VLSI Symposium 2007).", "limits": "There is no silicon channel, gate metal or fixed charge, and the layer was put at the interface by hand. The potentials have no explicit long-range electrostatics. PET-MAD's energies favour large dipoles more than r²SCAN's do, so it probably exaggerates differences between layers. The slab's free faces can set its gap. The melt's height is fixed by an assumed volume for each oxide, which the added thickness mostly repeats.", "note": "This is one small glass. Its step scatters from glass to glass by 0.6 to 1.2 V, depending on the layer, so only the mean of many is a prediction. A state's shares are as our DFT code divides it among the atoms, and another division would give other shares.", "caution": "Some of these results are doubtful; see the notes after them.", "zero_of_the_shifts": "The blank only adds HfO₂ to HfO₂, which should shift nothing, yet its vacuum step lies 0.26 ± 0.05 V from that of the stack with no layer, for an unknown cause. So the zero of these shifts is unsure by about that much, and those from the blank were mostly more negative than the measured ones.", "threshold_shift_of_all_cells_V": {"mean": -0.916, "standard_error": 0.079, "cells": 127, "mean_from_the_stack_with_no_layer": -0.652}, "r2SCAN": {"vacuum_step_hafnia_less_silica_eV": -1.354, "slab_gap_eV": 3.543, "highest_filled_state_shares": {"Si": 0.04, "O": 0.95, "Hf": 0.0, "Nd": 0.0, "Sr": 0.01}, "lowest_empty_state_shares": {"Si": 0.0, "O": 0.45, "Hf": 0.54, "Nd": 0.01, "Sr": 0.0}, "threshold_shift_V": 0.392, "largest_force_left_eV_per_angstrom": 0.622, "dopants": {"Nd": {"effective_coordination_number": 5.52, "oxygen_bond_angstrom": 2.393, "share_of_its_oxygens_on_Si": 0.39, "share_of_its_oxygens_on_Hf": 0.77}, "Sr": {"effective_coordination_number": 4.84, "oxygen_bond_angstrom": 2.582, "share_of_its_oxygens_on_Si": 0.82, "share_of_its_oxygens_on_Hf": 0.36}}, "Si_O_Si_bridges": 38, "oxygens_on_one_Si": 19, "O_O_bonds": 0}, "structure_from_the_learned_potentials": {"cell_angstrom": [10.5, 10.5, 29.0], "elements": "Si O Si O O Si Si O Si O O O O Si O Si O O O O Si O Si O O Si Si Si O O O O Si O O Si O O O Si O O O Si O Si O O O O O O O Si Si O O O O O O O Si Si Si O Si O O Si O O Hf Hf Hf Hf Hf O O O Hf Hf O Hf Hf O O O O O O Hf O O O O O O Hf Hf O Hf O O O O O O Hf O O O Hf O Hf O Hf Hf O O O O O Hf O Hf O O O O O Hf Hf O Hf Hf O O O O O O O O O Nd O O Nd Nd O O O O Sr O Sr Nd O Nd O Nd O", "tags": "1111001010010000000001011110000101010010101000101011001100011111111100112221222221112211211212121111121211121212221211212212121212211221211121221111111111111111111", "positions_angstrom": [[7.518, 4.9, 8.885], [5.692, 6.708, 14.622], [7.037, 1.269, 11.564], [3.736, 0.496, 16.738], [0.617, 8.298, 5.531], [5.634, 7.336, 8.212], [2.832, 4.832, 14.152], [6.863, 6.361, 8.661], [5.245, 10.256, 16.567], [8.092, 10.269, 7.607], [0.619, 5.64, 5.667], [4.878, 8.017, 9.458], [3.835, 1.949, 5.041], [0.667, 4.243, 6.497], [4.625, 6.351, 7.386], [8.202, 0.136, 6.013], [4.425, 3.103, 7.282], [7.179, 9.641, 5.201], [0.771, 4.534, 8.095], [8.822, 2.155, 8.241], [4.677, 1.736, 8.12], [5.596, 2.102, 11.475], [8.435, 2.931, 6.874], [3.852, 9.136, 11.61], [2.132, 4.953, 12.69], [2.594, 5.211, 11.182], [4.043, 2.453, 10.979], [1.352, 7.004, 6.127], [7.817, 1.752, 5.89], [5.42, 7.312, 5.039], [9.778, 3.491, 6.174], [8.051, 2.486, 12.001], [3.579, 0.453, 5.684], [10.462, 9.253, 11.845], [2.006, 3.444, 6.064], [3.578, 8.125, 10.402], [9.753, 10.49, 5.532], [1.272, 7.04, 7.76], [3.346, 6.633, 11.013], [5.799, 8.831, 5.606], [1.658, 4.124, 15.08], [2.869, 7.014, 5.578], [5.857, 0.522, 15.277], [7.788, 0.97, 8.656], [6.238, 1.427, 8.444], [0.658, 9.84, 6.029], [6.835, 4.173, 10.092], [2.009, 0.063, 5.474], [10.099, 8.233, 9.436], [0.725, 9.852, 7.638], [7.798, 0.611, 10.236], [2.946, 6.341, 14.71], [3.978, 0.544, 7.262], [3.627, 3.347, 5.886], [9.519, 8.395, 10.923], [10.467, 1.611, 12.617], [5.976, 8.555, 7.198], [4.214, 4.76, 5.288], [7.401, 4.099, 7.398], [1.198, 5.348, 10.37], [8.24, 7.831, 11.573], [3.874, 1.804, 9.514], [8.155, 3.555, 15.827], [0.986, 8.468, 8.58], [0.034, 4.562, 9.535], [3.766, 4.088, 10.848], [9.652, 2.859, 11.921], [9.112, 5.256, 9.24], [4.566, 9.791, 5.123], [4.319, 6.324, 5.783], [10.227, 3.222, 10.444], [2.232, 8.682, 9.606], [6.881, 4.412, 22.429], [9.468, 2.659, 23.528], [4.218, 9.662, 23.52], [0.369, 2.748, 14.395], [9.471, 9.659, 23.525], [8.322, 0.913, 23.953], [5.472, 6.16, 21.944], [2.75, 6.161, 22.14], [1.634, 4.412, 22.431], [2.23, 8.047, 18.49], [2.044, 3.985, 20.302], [0.365, 2.763, 19.705], [9.468, 6.158, 23.527], [5.512, 4.415, 23.904], [9.437, 1.484, 19.194], [7.089, 4.218, 14.739], [0.262, 7.914, 23.894], [9.7, 4.409, 19.593], [3.582, 9.456, 19.088], [1.635, 7.913, 22.424], [3.981, 4.788, 16.649], [8.32, 4.412, 23.955], [1.461, 1.019, 20.256], [0.261, 4.408, 23.901], [6.34, 6.278, 17.436], [3.972, 6.941, 18.327], [4.247, 6.835, 16.225], [1.984, 9.938, 15.739], [8.961, 7.651, 20.112], [6.884, 7.907, 22.425], [3.259, 9.7, 14.201], [2.748, 2.664, 22.144], [4.13, 1.032, 20.278], [0.49, 8.966, 14.92], [6.852, 0.799, 20.364], [0.223, 2.654, 21.945], [4.048, 3.03, 20.445], [8.002, 6.158, 22.134], [6.181, 8.013, 20.134], [5.469, 2.67, 21.944], [6.885, 0.912, 22.426], [2.747, 9.663, 22.132], [10.328, 6.382, 19.721], [5.511, 0.914, 23.892], [2.77, 4.452, 18.193], [2.796, 0.859, 18.659], [8.322, 7.905, 23.953], [3.007, 1.848, 12.004], [7.997, 2.664, 22.139], [3.071, 7.916, 23.951], [4.035, 2.636, 18.434], [4.218, 2.664, 23.53], [1.413, 5.88, 18.187], [1.632, 0.912, 22.426], [4.225, 4.855, 19.62], [3.071, 0.91, 23.951], [0.015, 7.821, 18.043], [0.22, 9.663, 21.94], [5.512, 7.912, 23.896], [5.449, 9.905, 19.835], [5.718, 6.206, 19.398], [3.071, 4.415, 23.961], [4.22, 6.163, 23.53], [7.3, 6.194, 15.69], [5.47, 9.658, 21.937], [4.195, 3.967, 13.991], [9.902, 3.988, 13.048], [1.343, 7.802, 20.303], [0.227, 6.157, 21.947], [2.5, 8.002, 16.474], [0.262, 0.907, 23.899], [7.994, 9.659, 22.143], [1.42, 10.053, 17.821], [0.302, 6.84, 15.911], [8.92, 4.932, 16.294], [1.438, 1.133, 14.79], [4.952, 2.762, 15.798], [7.536, 2.686, 19.176], [5.129, 8.71, 16.136], [9.214, 2.415, 15.411], [8.573, 7.55, 15.199], [1.54, 2.716, 18.058], [8.946, 9.575, 13.822], [6.036, 10.468, 17.957], [6.268, 4.546, 12.315], [5.288, 9.088, 13.571], [6.708, 4.569, 20.244], [1.91, 10.493, 12.435], [7.103, 2.957, 16.916], [9.885, 9.655, 19.612], [6.919, 0.084, 12.628]]}, "structure_after_r2SCAN": {"cell_angstrom": [10.5, 10.5, 29.0], "elements": "Si O Si O O Si Si O Si O O O O Si O Si O O O O Si O Si O O Si Si Si O O O O Si O O Si O O O Si O O O Si O Si O O O O O O O Si Si O O O O O O O Si Si Si O Si O O Si O O Hf Hf Hf Hf Hf O O O Hf Hf O Hf Hf O O O O O O Hf O O O O O O Hf Hf O Hf O O O O O O Hf O O O Hf O Hf O Hf Hf O O O O O Hf O Hf O O O O O Hf Hf O Hf Hf O O O O O O O O O Nd O O Nd Nd O O O O Sr O Sr Nd O Nd O Nd O", "tags": "1111001010010000000001011110000101010010101000101011001100011111111100112221222221112211211212121111121211121212221211212212121212211221211121221111111111111111111", "positions_angstrom": [[7.546, 4.9, 8.874], [6.306, 7.185, 14.311], [7.165, 1.416, 11.568], [4.517, 1.058, 16.506], [0.617, 8.298, 5.531], [5.634, 7.336, 8.212], [3.428, 5.276, 14.158], [6.863, 6.361, 8.661], [6.04, 10.859, 16.232], [8.092, 10.269, 7.607], [0.619, 5.64, 5.667], [4.906, 8.022, 9.472], [3.835, 1.949, 5.041], [0.667, 4.243, 6.497], [4.625, 6.351, 7.386], [8.202, 0.136, 6.013], [4.425, 3.103, 7.282], [7.179, 9.641, 5.201], [0.771, 4.534, 8.095], [8.822, 2.155, 8.241], [4.677, 1.736, 8.12], [5.701, 2.164, 11.471], [8.435, 2.931, 6.874], [3.793, 9.163, 11.54], [2.467, 4.993, 12.803], [2.686, 5.186, 11.17], [4.138, 2.511, 10.987], [1.352, 7.004, 6.127], [7.817, 1.752, 5.89], [5.42, 7.312, 5.039], [9.778, 3.491, 6.174], [8.219, 2.578, 12.081], [3.579, 0.453, 5.684], [10.422, 9.327, 11.97], [2.006, 3.444, 6.064], [3.553, 8.136, 10.346], [9.753, 10.49, 5.532], [1.272, 7.04, 7.76], [3.304, 6.655, 10.949], [5.799, 8.831, 5.606], [2.296, 4.692, 15.225], [2.869, 7.014, 5.578], [6.802, 1.395, 15.274], [7.788, 0.97, 8.656], [6.238, 1.427, 8.444], [0.658, 9.84, 6.029], [6.871, 4.13, 10.059], [2.009, 0.063, 5.474], [10.145, 8.296, 9.546], [0.725, 9.852, 7.638], [7.86, 0.698, 10.246], [3.57, 6.876, 14.35], [3.978, 0.544, 7.262], [3.627, 3.347, 5.886], [9.507, 8.466, 11.033], [10.667, 1.711, 12.696], [5.976, 8.555, 7.198], [4.214, 4.76, 5.288], [7.401, 4.099, 7.398], [1.228, 5.195, 10.464], [8.183, 7.814, 11.48], [3.928, 1.802, 9.544], [8.967, 4.269, 15.667], [0.96, 8.472, 8.582], [0.064, 4.489, 9.542], [3.873, 4.138, 10.775], [9.845, 2.874, 11.898], [9.141, 5.216, 9.277], [4.566, 9.791, 5.123], [4.319, 6.324, 5.783], [10.28, 3.075, 10.335], [2.256, 8.698, 9.529], [7.66, 4.98, 22.177], [10.248, 3.227, 23.276], [4.997, 10.23, 23.268], [1.112, 3.368, 14.081], [10.25, 10.227, 23.273], [9.101, 1.481, 23.701], [6.251, 6.728, 21.693], [3.529, 6.729, 21.888], [2.414, 4.98, 22.18], [3.002, 8.704, 18.237], [2.809, 4.534, 20.014], [1.147, 3.297, 19.53], [10.247, 6.726, 23.275], [6.291, 4.983, 23.652], [10.272, 1.999, 18.943], [7.783, 4.778, 14.613], [1.041, 8.482, 23.642], [10.408, 4.932, 19.398], [4.274, 10.116, 19.02], [2.414, 8.48, 22.172], [4.641, 5.511, 16.402], [9.099, 4.98, 23.704], [2.247, 1.56, 20.042], [1.04, 4.976, 23.65], [7.09, 6.863, 17.142], [4.842, 7.815, 17.963], [4.893, 7.48, 15.908], [2.689, 10.628, 15.547], [9.759, 8.251, 19.917], [7.663, 8.475, 22.174], [3.818, 10.289, 13.958], [3.527, 3.232, 21.892], [5.009, 1.818, 19.904], [1.135, 9.707, 14.65], [7.642, 1.373, 20.098], [1.002, 3.222, 21.694], [5.055, 3.867, 20.07], [8.781, 6.726, 21.882], [6.906, 8.572, 19.885], [6.248, 3.238, 21.692], [7.664, 1.48, 22.174], [3.526, 10.231, 21.88], [11.087, 6.979, 19.5], [6.29, 1.482, 23.641], [3.321, 4.978, 17.808], [3.595, 1.513, 18.44], [9.101, 8.473, 23.701], [3.058, 2.011, 12.024], [8.776, 3.232, 21.887], [3.85, 8.484, 23.699], [4.835, 3.365, 18.06], [4.997, 3.232, 23.278], [2.151, 6.542, 17.952], [2.411, 1.48, 22.174], [4.728, 5.671, 19.179], [3.85, 1.478, 23.7], [0.732, 8.476, 17.824], [0.999, 10.231, 21.688], [6.291, 8.48, 23.645], [6.197, 10.493, 19.586], [6.332, 6.868, 19.02], [3.85, 4.983, 23.709], [4.999, 6.73, 23.278], [7.983, 6.866, 15.386], [6.25, 10.226, 21.685], [4.77, 4.397, 13.923], [10.253, 4.2, 12.741], [2.106, 8.392, 20.048], [1.006, 6.725, 21.695], [3.151, 8.606, 16.195], [1.041, 1.475, 23.648], [8.773, 10.227, 21.892], [2.195, 10.643, 17.654], [0.909, 7.607, 15.726], [9.688, 5.719, 15.951], [2.036, 1.771, 14.691], [5.844, 3.448, 15.785], [8.422, 3.239, 19.018], [5.861, 9.374, 15.58], [10.058, 3.147, 15.312], [9.2, 8.32, 15.103], [2.263, 3.186, 17.838], [9.25, 10.575, 14.082], [6.767, 10.76, 17.685], [6.708, 4.888, 12.24], [5.569, 9.169, 13.09], [6.963, 4.872, 19.943], [2.01, 10.566, 12.447], [7.995, 3.728, 16.864], [10.794, 10.255, 19.384], [7.117, 0.202, 12.612]]}, "notes_on_the_results": {"known_limit": "Where our DFT code holds a lanthanide's 4f shell in the core, it uses pslibrary's PAW files with an added f projector. That projector was set by agreement with VASP, so a repeat in VASP isn't wholly independent. "}, "run_times": ["melt and quench of 2 cells with the learned potential PET-MAD, 64 runs (163 atoms): 2,033 to 6,012 s each on 4 vCPUs (AMD EPYC, Intel Xeon).", "r²SCAN relaxation in our DFT code, 127 runs (163 atoms): 137 to 803 s each on 16 vCPUs (AMD EPYC, Intel Xeon).", "HSE06 single point in our DFT code, 4 runs (163 atoms): 498 to 912 s each on 16 vCPUs (AMD EPYC, Intel Xeon)."]}